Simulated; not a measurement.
{"material": "amorphous SiO₂/largely crystalline HfO₂ with an oxide layer of Pr, at 10.9×10¹⁴ cations/cm²", "family": "thinner and thicker dipole layers between amorphous silica and largely crystalline hafnia", "design": {"dopant": "Pr", "codopant": null, "share": 50, "cations": 12}, "added_cations_1e14_per_cm2": {"Pr": 10.88}, "method": "Learned potentials made this structure. NEP89 quenched the two films, and PET-MAD relaxed them, and then, with every mass set to 25 u, melted the middle of the stack at 5000 K, held it at 3200 K for 4.5 ps, cooled it to 1400 K in 9 ps and then to 100 K, and relaxed it. r²SCAN in our DFT code at 500 eV (PAW, Γ point, dipole correction) then relaxed it for up to 12 steps, towards 0.12 eV/Å. Atoms tagged 0 stayed where the potentials put them, and those tagged 2 moved as one body. The undoped stacks' and crystalline oxides' values were calculated beforehand in our DFT code, with the same PAW files. A threshold shift is the vacuum step of a blank, which is the same stack with a layer of HfO₂, less this stack's. The learned potential is poor for open 4f shells, so it melted La in place of Pr, and only the DFT relaxation tells the two apart. There Pr is trivalent, with its 4f electrons held in the core, so their levels are left out of the gap. The blank's layer has as many cations as this one. What HSE06 adds to the blank is taken from a blank with eight. No cell was tested for whether bonds still join the silica to the hafnia.", "check_against_measurements": "At this dose the method failed its check. With La, Al and Y, mean shifts from the blank were 0.37 V off, where predicting no shift gives 0.29, though the three came out in the measured order. From the stack with no layer, which wasn't the check's zero, they were 0.20 V off. The measured values were interpolated or scaled from other doses, and the other elements and quantities are unchecked at this one. No measured shift was compared for Pr.", "limits": "There is no silicon channel, gate metal or fixed charge, and the layer was put at the interface by hand. The potentials have no explicit long-range electrostatics. PET-MAD's energies favour large dipoles more than r²SCAN's do, so it probably exaggerates differences between layers. The slab's free faces can set its gap. The melt's height is fixed by an assumed volume for each oxide, which the added thickness mostly repeats.", "note": "This is one small glass. Its step scatters from glass to glass by 0.6 to 1.2 V, depending on the layer, so only the mean of many is a prediction. A state's shares are as our DFT code divides it among the atoms, and another division would give other shares.", "caution": "Some of these results are doubtful; see the notes after them.", "zero_of_the_shifts": "The blank only adds HfO₂ to HfO₂, which should shift nothing, yet its vacuum step lies 0.41 ± 0.05 V from that of the stack with no layer, for an unknown cause. So the zero of these shifts is unsure by about that much, and those from the blank were mostly more negative than the measured ones.", "threshold_shift_of_all_cells_V": {"mean": -0.858, "standard_error": 0.08, "cells": 127, "mean_from_the_stack_with_no_layer": -0.445}, "r2SCAN": {"vacuum_step_hafnia_less_silica_eV": -1.011, "slab_gap_eV": 3.987, "highest_filled_state_shares": {"O": 0.95, "Si": 0.0, "Hf": 0.02, "Pr": 0.03}, "lowest_empty_state_shares": {"O": 0.63, "Si": 0.05, "Hf": 0.02, "Pr": 0.3}, "threshold_shift_V": -0.676, "largest_force_left_eV_per_angstrom": 0.106, "dopants": {"Pr": {"effective_coordination_number": 5.24, "oxygen_bond_angstrom": 2.394, "share_of_its_oxygens_on_Si": 0.46, "share_of_its_oxygens_on_Hf": 0.41}}, "Si_O_Si_bridges": 41, "oxygens_on_one_Si": 14, "O_O_bonds": 0}, "structure_from_the_learned_potentials": {"cell_angstrom": [10.5, 10.5, 31.0], "elements": "O O O O O Si O Si O O O O Si O Si O Si O Si O O O O Si O Si Si Si O Si O O O Si O Si Si O Si Si O O Si O O Si O Si O O O O O O O Si Si O O O O Si O O O O O O Si O O Si O Hf O O O O Hf Hf O O Hf O O Hf O O Hf O Hf O O O O O Hf O Hf O O O O O O O Hf O O O Hf Hf Hf O O Hf O Hf Hf O O O Hf Hf Hf O O O O O O Hf Hf Hf O O Hf O O O O O O Hf Pr O O O O Pr O Pr Pr O Pr O O O Pr O Pr O O Pr Pr O O O Pr O O Pr Pr O", "tags": "000101110101011001100000000101101110000000101101110011000101111110111101122221211211221121212222121122221221211221121212221111222112111211111212111111111111111111111111111111", "positions_angstrom": [[1.98, 3.914, 7.935], [7.871, 2.614, 8.053], [5.545, 5.747, 6.557], [5.3, 8.47, 10.456], [4.013, 0.08, 5.976], [1.146, 2.043, 11.963], [5.607, 2.864, 10.504], [9.348, 4.065, 12.654], [9.98, 6.447, 5.175], [8.502, 4.503, 9.702], [4.756, 4.007, 8.324], [5.651, 0.429, 11.12], [0.583, 4.335, 8.664], [7.565, 9.508, 9.615], [4.575, 9.731, 11.232], [0.914, 9.46, 8.914], [7.845, 2.907, 6.438], [1.704, 1.693, 18.387], [2.011, 0.1, 9.55], [8.814, 4.104, 5.916], [8.344, 1.584, 5.602], [6.611, 7.559, 8.234], [1.002, 4.284, 5.521], [5.262, 9.753, 6.593], [1.362, 9.98, 6.4], [8.335, 0.04, 6.124], [10.143, 5.045, 6.015], [7.718, 10.34, 16.55], [5.351, 8.254, 5.969], [9.094, 8.918, 14.424], [8.026, 1.918, 10.512], [2.798, 0.661, 8.228], [0.483, 7.56, 11.067], [6.532, 1.812, 11.318], [1.373, 1.078, 13.233], [9.176, 7.733, 5.813], [5.084, 4.227, 6.755], [10.095, 8.07, 7.11], [2.203, 3.553, 6.347], [0.196, 9.522, 7.466], [6.27, 3.27, 6.187], [4.989, 9.603, 8.18], [7.641, 5.391, 10.722], [9.394, 0.018, 7.38], [2.284, 3.184, 12.082], [5.03, 4.212, 9.882], [2.123, 1.965, 6.042], [3.154, 4.561, 12.077], [6.669, 2.093, 12.87], [7.958, 6.912, 11.052], [6.756, 10.362, 6.464], [8.835, 9.25, 5.196], [3.659, 4.67, 10.542], [4.343, 9.166, 12.732], [10.26, 2.956, 8.837], [2.582, 0.539, 6.629], [6.294, 7.138, 6.686], [3.106, 9.986, 10.576], [7.734, 7.048, 6.006], [10.48, 9.122, 13.62], [10.182, 2.817, 11.976], [0.801, 6.043, 11.378], [10.179, 5.41, 12.38], [2.184, 5.871, 12.243], [1.204, 1.146, 10.54], [10.331, 5.324, 7.618], [6.074, 5.402, 10.307], [0.862, 5.097, 10.051], [8.696, 2.905, 9.374], [7.814, 4.508, 12.117], [3.7, 4.014, 5.938], [6.201, 8.863, 9.108], [8.794, 2.315, 22.109], [1.835, 7.3, 24.297], [5.332, 0.618, 25.825], [0.084, 0.931, 23.999], [5.332, 3.425, 25.763], [10.495, 4.89, 20.016], [8.836, 2.05, 24.292], [5.235, 0.983, 20.305], [1.845, 10.045, 21.922], [1.832, 0.618, 25.82], [3.459, 3.518, 21.772], [5.32, 7.537, 22.023], [5.336, 8.678, 25.771], [5.336, 7.302, 24.302], [2.392, 7.778, 17.031], [1.91, 7.5, 22.15], [3.586, 9.966, 25.397], [8.922, 7.501, 22.083], [0.086, 9.968, 25.395], [2.169, 5.095, 18.68], [3.584, 0.932, 24.005], [8.835, 5.865, 25.822], [5.33, 5.864, 25.825], [7.089, 8.71, 23.82], [1.861, 0.959, 20.388], [0.084, 6.184, 24.003], [0.67, 3.504, 18.501], [7.16, 7.566, 20.167], [1.833, 5.864, 25.818], [3.584, 6.185, 24.002], [1.831, 3.425, 25.758], [7.084, 6.186, 24.01], [1.177, 3.532, 16.525], [3.578, 3.454, 23.808], [0.082, 4.714, 25.387], [5.246, 10.141, 21.928], [0.084, 8.705, 23.817], [1.763, 4.756, 21.877], [10.49, 3.649, 21.738], [3.581, 4.714, 25.389], [5.333, 2.05, 24.296], [8.795, 4.826, 21.861], [7.971, 8.553, 13.286], [7.086, 9.968, 25.401], [5.341, 2.56, 22.118], [1.833, 2.05, 24.289], [7.054, 8.999, 21.618], [1.838, 8.676, 25.766], [8.833, 3.426, 25.761], [0.08, 3.456, 23.804], [1.947, 6.156, 20.465], [5.387, 6.495, 20.116], [0.122, 8.897, 21.64], [8.869, 9.972, 21.611], [7.083, 3.459, 23.81], [7.085, 0.935, 24.011], [8.836, 8.677, 25.774], [6.873, 4.995, 20.172], [3.54, 10.178, 19.949], [7.083, 4.715, 25.394], [7.211, 3.519, 21.674], [3.568, 8.895, 21.672], [9.023, 6.701, 18.338], [8.839, 0.619, 25.822], [8.836, 6.291, 20.367], [1.809, 2.233, 22.176], [5.187, 6.62, 18.062], [9.325, 2.903, 18.038], [6.53, 9.242, 16.627], [3.593, 8.708, 23.815], [3.502, 7.568, 20.036], [8.836, 7.304, 24.302], [3.256, 5.7, 16.801], [8.904, 10.069, 17.664], [9.01, 3.754, 14.17], [4.335, 4.664, 13.147], [9.252, 7.898, 15.682], [9.504, 2.395, 15.828], [4.915, 1.156, 18.202], [2.225, 9.593, 13.918], [3.17, 1.95, 16.67], [7.347, 1.428, 16.614], [7.37, 6.744, 16.647], [6.156, 6.316, 14.651], [0.405, 10.026, 19.807], [8.612, 10.354, 15.124], [8.841, 0.858, 19.686], [3.155, 10.306, 15.86], [6.275, 3.898, 14.319], [7.512, 4.384, 16.328], [6.889, 2.296, 20.074], [6.044, 7.324, 12.741], [0.077, 8.332, 17.855], [4.072, 5.123, 20.782], [6.739, 10.154, 19.919], [0.268, 7.424, 20.167], [4.285, 9.232, 17.73], [3.524, 2.263, 20.257], [0.241, 2.323, 20.248], [6.466, 3.24, 17.914], [9.206, 8.902, 11.126], [4.65, 3.734, 16.392]]}, "structure_after_r2SCAN": {"cell_angstrom": [10.5, 10.5, 31.0], "elements": "O O O O O Si O Si O O O O Si O Si O Si O Si O O O O Si O Si Si Si O Si O O O Si O Si Si O Si Si O O Si O O Si O Si O O O O O O O Si Si O O O O Si O O O O O O Si O O Si O Hf O O O O Hf Hf O O Hf O O Hf O O Hf O Hf O O O O O Hf O Hf O O O O O O O Hf O O O Hf Hf Hf O O Hf O Hf Hf O O O Hf Hf Hf O O O O O O Hf Hf Hf O O Hf O O O O O O Hf Pr O O O O Pr O Pr Pr O Pr O O O Pr O Pr O O Pr Pr O O O Pr O O Pr Pr O", "tags": "000101110101011001100000000101101110000000101101110011000101111110111101122221211211221121212222121122221221211221121212221111222112111211111212111111111111111111111111111111", "positions_angstrom": [[1.98, 3.914, 7.935], [7.871, 2.614, 8.053], [5.545, 5.747, 6.557], [5.245, 8.361, 10.386], [4.013, 0.08, 5.976], [1.106, 1.969, 11.975], [5.571, 2.724, 10.502], [9.304, 3.998, 12.699], [9.98, 6.447, 5.175], [8.431, 4.447, 9.67], [4.756, 4.007, 8.324], [5.554, 0.308, 11.118], [0.583, 4.335, 8.664], [7.504, 9.531, 9.632], [4.516, 9.581, 11.208], [0.914, 9.46, 8.914], [7.845, 2.907, 6.438], [1.448, 0.908, 18.052], [2.0, 0.098, 9.541], [8.814, 4.104, 5.916], [8.344, 1.584, 5.602], [6.611, 7.559, 8.234], [1.002, 4.284, 5.521], [5.262, 9.753, 6.593], [1.362, 9.98, 6.4], [8.335, 0.04, 6.124], [10.143, 5.045, 6.015], [7.377, 9.652, 16.554], [5.351, 8.254, 5.969], [8.76, 8.558, 14.34], [8.013, 1.824, 10.457], [2.798, 0.661, 8.228], [0.505, 7.597, 11.191], [6.53, 1.645, 11.259], [1.305, 0.85, 13.108], [9.176, 7.733, 5.813], [5.084, 4.227, 6.755], [10.095, 8.07, 7.11], [2.203, 3.553, 6.347], [0.196, 9.522, 7.466], [6.27, 3.27, 6.187], [4.989, 9.603, 8.18], [7.561, 5.25, 10.732], [9.394, 0.018, 7.38], [2.22, 3.122, 12.286], [4.954, 4.069, 9.901], [2.123, 1.965, 6.042], [3.054, 4.493, 12.034], [6.746, 1.846, 12.816], [7.84, 6.781, 10.997], [6.756, 10.362, 6.464], [8.835, 9.25, 5.196], [3.508, 4.411, 10.483], [4.238, 8.892, 12.643], [10.26, 2.956, 8.837], [2.582, 0.539, 6.629], [6.294, 7.138, 6.686], [3.027, 9.892, 10.592], [7.734, 7.048, 6.006], [10.094, 8.96, 13.517], [10.149, 2.754, 11.984], [0.722, 6.038, 11.387], [10.109, 5.364, 12.366], [2.134, 5.834, 12.197], [1.258, 1.217, 10.485], [10.331, 5.324, 7.618], [5.95, 5.268, 10.426], [0.805, 5.13, 10.04], [8.699, 2.857, 9.372], [7.773, 4.352, 12.093], [3.7, 4.014, 5.938], [6.177, 8.85, 9.103], [8.486, 1.507, 21.768], [1.536, 6.482, 23.965], [5.034, -0.201, 25.493], [-0.214, 0.112, 23.666], [5.033, 2.606, 25.43], [10.29, 4.118, 19.757], [8.537, 1.232, 23.96], [4.915, 0.167, 20.004], [1.553, 9.23, 21.592], [1.534, -0.201, 25.488], [3.163, 2.7, 21.455], [5.046, 6.718, 21.691], [5.038, 7.859, 25.439], [5.037, 6.483, 23.969], [2.062, 7.149, 16.797], [1.622, 6.68, 21.834], [3.287, 9.147, 25.064], [8.609, 6.704, 21.75], [-0.212, 9.149, 25.062], [1.902, 4.286, 18.362], [3.286, 0.113, 23.672], [8.537, 5.046, 25.49], [5.032, 5.045, 25.492], [6.79, 7.891, 23.487], [1.56, 0.151, 20.045], [-0.214, 5.365, 23.67], [0.416, 2.703, 18.204], [6.883, 6.743, 19.779], [1.535, 5.045, 25.486], [3.286, 5.366, 23.67], [1.532, 2.606, 25.425], [6.786, 5.367, 23.677], [0.728, 2.702, 16.21], [3.28, 2.635, 23.475], [-0.216, 3.895, 25.055], [4.932, 9.328, 21.608], [-0.214, 7.886, 23.484], [1.484, 3.936, 21.602], [10.202, 2.836, 21.418], [3.282, 3.896, 25.056], [5.035, 1.231, 23.963], [8.49, 4.008, 21.486], [7.648, 8.31, 13.167], [6.787, 9.149, 25.068], [5.037, 1.721, 21.81], [1.535, 1.231, 23.957], [6.762, 8.19, 21.249], [1.539, 7.857, 25.434], [8.535, 2.607, 25.429], [-0.219, 2.637, 23.472], [1.647, 5.332, 20.185], [5.078, 5.695, 19.814], [-0.198, 8.124, 21.307], [8.548, 9.179, 21.256], [6.784, 2.64, 23.477], [6.786, 0.116, 23.679], [8.538, 7.858, 25.442], [6.507, 4.158, 19.838], [3.246, 9.359, 19.611], [6.784, 3.896, 25.061], [6.9, 2.705, 21.346], [3.256, 8.076, 21.336], [8.862, 5.818, 18.023], [8.541, -0.2, 25.49], [8.585, 5.487, 20.029], [1.517, 1.41, 21.858], [4.918, 5.754, 17.746], [9.034, 2.246, 17.902], [6.17, 8.57, 16.424], [3.295, 7.889, 23.483], [3.205, 6.737, 19.725], [8.537, 6.485, 23.97], [2.985, 5.068, 16.577], [8.52, 9.112, 17.586], [8.968, 3.705, 14.202], [4.299, 4.746, 12.991], [8.959, 7.407, 15.454], [8.917, 1.98, 15.669], [4.454, 0.477, 17.82], [1.916, 9.176, 13.407], [2.727, 1.298, 16.183], [7.084, 0.696, 16.933], [7.114, 6.18, 16.57], [6.19, 5.912, 14.499], [0.102, 9.247, 19.484], [8.238, 9.924, 15.139], [8.502, 0.159, 19.349], [2.805, 9.642, 15.434], [6.025, 3.614, 14.166], [7.136, 3.626, 16.186], [6.536, 1.493, 19.763], [5.795, 6.996, 12.617], [-0.16, 7.592, 17.602], [3.772, 4.297, 20.456], [6.392, 9.35, 19.576], [-0.025, 6.639, 19.878], [3.915, 8.671, 17.328], [3.223, 1.454, 19.95], [-0.03, 1.511, 19.944], [5.884, 2.562, 17.73], [8.994, 8.734, 11.222], [4.265, 3.077, 15.934]]}, "notes_on_the_results": {"known_limit": "Where our DFT code holds a lanthanide's 4f shell in the core, it uses pslibrary's PAW files with an added f projector. That projector was set by agreement with VASP, so a repeat in VASP isn't wholly independent. "}, "run_times": ["melt and quench of 2 cells with the learned potential PET-MAD, 64 runs (174 atoms): 2,315 to 6,805 s each on 4 vCPUs (AMD EPYC, Intel Xeon).", "r²SCAN relaxation in our DFT code, 128 runs (174 atoms): 188 to 1,014 s each on 16 vCPUs (AMD EPYC, Intel Xeon).", "HSE06 single point in our DFT code, 4 runs (174 atoms): 614 to 946 s each on 16 vCPUs (AMD EPYC, Intel Xeon)."]}